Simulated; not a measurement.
{"formula": "NaNdSe2", "space_group": "R-3m", "property": "refractive index and optical absorption", "method": {"name": "r²SCAN+rVV10 by independent particles, moved to HSE06's gap, without excitons, local fields, phonons or spin–orbit coupling", "program": "our DFT code"}, "notes": ["The 4f electrons of Nd are held in the core, so every transition from or to them is missing, and the real crystal can absorb light below these onsets.", "The onsets share the error of HSE06's gap. In our tests on six semiconductors with 4f electrons in the core, HSE06's gap was narrower than the measured one, mostly an edge of absorption, by 0.35 eV on average and by up to 0.6.", "Coordinates of k are in the reciprocal axes of the conventional cell.", "The remaining notes are on the crystal's structure and ground state.", "Nd is calculated as trivalent, with its 4f electrons held in the core, so their moment and levels are left out. Its PAW file is pslibrary's, regenerated with an added f projector that was set by agreement with VASP.", "The gap in r²SCAN+rVV10 is usually too narrow, but the 4f levels that are left out, above all Pr's and Tb's, can really lie inside a wide gap, and make the real one narrower still."], "caution": "Some of these results are doubtful; see the notes after them.", "structure": {"cell": {"a": 4.248, "c": 20.638}, "sites": [["Na", "3a", 0, 0, 0], ["Nd", "3b", 0, 0, 0.5], ["Se", "6c", 0, 0, 0.2468]], "relaxed_in": "r²SCAN+rVV10", "starting_structure": "a calculated one from the Materials Project"}, "values": {"refractive_index_at_long_wavelengths": 2.39, "electronic_permittivity": 5.71, "refractive_index_at_589_nm": 2.56, "refractive_index_at_589_nm_by_polarisation": {"across c": 2.62, "along c": 2.44}, "birefringence_at_long_wavelengths": 0.134, "birefringence_at_589_nm": 0.18, "abbe_number": null, "onset_of_direct_absorption_at_1_per_μm_eV": 3.32, "onset_above_band_gap_eV": 0.8, "onset_of_direct_absorption_at_10_per_μm_eV": 3.37, "direct_absorption_at_589_nm_per_μm": 0, "efficiency_of_an_ideal_solar_cell_0.5_μm_thick_by_direct_absorption_percent": 1.5}, "ground_state": {"method": "r²SCAN+rVV10", "program": "our DFT code", "energy_above_hull_meV_per_atom": 0, "magnetic_order_without_4f_moments": "none"}, "notes_on_the_results": {"notes": ["Every transition is moved up by 0.51 eV, which makes the least direct gap 3.32 eV, as in HSE06. The band gap in HSE06 is 2.52 eV, and without phonons nothing is absorbed between the two.", "The transition across r²SCAN+rVV10's least direct gap, at the zone-boundary point k = (0, 0.5, 1), is allowed: its Kane energy 2|p|²/m is 3.99 eV, as a mean over polarisations (4.2 across c and 3.6 along c). That is summed over the 2 transitions within about 0.03 eV of the lowest.", "Up to 10 eV, the mean ε₂, smoothed, has peaks of 10 at 3.9 eV, 11 at 6.4 eV and 9.8 at 6.9 eV.", "The mean index rises by 0.1619 from 656 to 486 nm, for an Abbe number of 9.7, which doesn't count, since with phonons the crystal would absorb some of that light across its indirect gap.", "Sunlight (AM1.5G) offers 5.9 mA/cm² above the band gap of 2.52 eV, of which a film 500 nm thick on a mirror, with no reflection at its front, absorbs 0.8 by direct transitions. With only the radiative loss of a perfect absorber with that gap, a film's efficiency would be 1.5%. With so indirect a gap a real film also absorbs with a phonon's help, as silicon does, and could be far more efficient."], "on_the_method": {"known_error": "We have no test with 4f electrons held in the core, and in our tests on 54 other crystals with direct gaps over 1.2 eV, it missed the refractive index measured below the gap by 3% on average."}}, "run_times": {"this_property": ["Our DFT code, HSE06 single point with band energies (4 atoms, 108 k-points, bands at 2 k-points): 33 s on 16 vCPUs (AMD EPYC).", "Our DFT code, r²SCAN+rVV10 single point with independent-particle optics, 2 runs (4 atoms, 196 k-points): 12 s (1 k-point for the optics, 15 empty bands) and 2.4 min (26 empty bands) on 4 vCPUs (AMD EPYC).", "Together these used 19 vCPU-minutes."]}}